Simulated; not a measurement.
{"formula": "TlAgPb2Cl6", "space_group": "R3", "property": "refractive index and optical absorption", "method": {"name": "r²SCAN+rVV10 by independent particles, moved to HSE06's gap, without excitons, local fields, phonons or spin–orbit coupling", "program": "dft", "known_error": "In our tests on 54 crystals with direct gaps over 1.2 eV, it missed the refractive index measured below the gap by 3% on average, while Abbe numbers were about a quarter too high, and absorption near the edge was often only half the measured."}, "notes": ["If p, d or f levels of Tl and Pb form a band edge, spin–orbit coupling mixes them, which can brighten a weak or forbidden transition, though not one that parity forbids.", "The onsets share the error of HSE06's gap. In our tests on 56 compounds of Tl, Pb or Bi, HSE06 without spin–orbit coupling missed the measured gap by 0.5 eV on average, and was usually too wide.", "If this is a halide perovskite, its gap with the coupling is far too narrow: in our tests by 0.5 eV with germanium, and in static cubic cells by 1.1 to 2.1 with tin and 1.5 with lead.", "Coordinates of k are in the reciprocal axes of the conventional cell.", "The remaining notes are on the crystal's structure and ground state.", "r²SCAN+rVV10 puts Cu's and Ag's filled d levels too high, so such a compound's gap is typically 1 to 2 eV too narrow, and can close.", "With spin–orbit coupling a gap in r²SCAN+rVV10 is usually too narrow, so it needn't be nearer the real one than the gap without."], "caution": "Some of these results are doubtful; see the notes after them.", "values": {"refractive_index_at_long_wavelengths": 2.02, "electronic_permittivity": 4.09, "refractive_index_at_589_nm": 2.1, "refractive_index_at_589_nm_by_polarisation": {"across c": 2.11, "along c": 2.07}, "birefringence_at_long_wavelengths": 0.039, "birefringence_at_589_nm": 0.044, "abbe_number": 19, "onset_of_direct_absorption_at_1_per_μm_eV": 4.22, "onset_above_band_gap_eV": 0.15, "onset_of_direct_absorption_at_10_per_μm_eV": 4.28, "direct_absorption_at_589_nm_per_μm": 0, "efficiency_of_an_ideal_solar_cell_0.5_μm_thick_by_direct_absorption_percent": 0.0}, "structure": {"cell": {"a": 7.45, "c": 18.708}, "sites": [["Tl", "3a", 0, 0, 0], ["Ag", "3a", 0, 0, 0.4829], ["Pb", "3a", 0, 0, 0.2714], ["Pb", "3a", 0, 0, 0.7833], ["Cl", "9b", 0.0361, 0.3459, 0.5433], ["Cl", "9b", 0.0353, 0.6191, 0.0418]], "relaxed_in": "r²SCAN+rVV10", "starting_structure": "a calculated one from the Alexandria database"}, "ground_state": {"method": "r²SCAN+rVV10", "program": "dft", "energy_above_hull_meV_per_atom": 81, "magnetic_order": "none"}, "notes_on_the_results": {"notes": ["Every transition is moved up by 0.65 eV, which makes the least direct gap 4.22 eV, as in HSE06. The band gap in HSE06 is 4.07 eV, and without phonons nothing is absorbed between the two.", "The transition across r²SCAN+rVV10's least direct gap, at a point near k = (0.34, −0.22, 0.74), is weak: its Kane energy 2|p|²/m is 0.26 eV, as a mean over polarisations (0.14 across c and 0.48 along c). The first transition at that point whose mean Kane energy is 1 eV or more lies 0.33 eV higher. But absorption is strong just above that gap, so the transition across the least direct gap doesn't describe the edge.", "Up to 11 eV, the mean ε₂, smoothed by 0.1 eV, has a peak of 6.4 at 6.4 eV.", "Spin–orbit coupling, which is left out, narrows the least direct gap by 1.01 eV, and may move the onsets by as much. A solar cell's efficiency could be far from this one."]}, "run_times": {"this_property": ["HSE06 single point with band energies (10 atoms, 16 k-points, bands at 5 k-points): 16 s on 16 vCPUs (AMD EPYC).", "r²SCAN+rVV10 single point with independent-particle optics (10 atoms, 4×4×4 k-mesh, 104 bands, k·p interpolation between the k-points): 62 s on 4 vCPUs (Intel Xeon).", "r²SCAN+rVV10 single point with independent-particle optics (10 atoms, 4×4×4 k-mesh, 1 k-point for the optics, 26 empty bands): 47 s on 4 vCPUs (Intel Xeon).", "Together these used 12 vCPU-minutes."]}}